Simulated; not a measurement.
{"what": "the N 1s XPS line, atom by atom", "series": ["the N 1s line in this stack, by the atom's bonds and depth, with typical atoms of the commonest and the most unlike bondings", "the N 1s line of N in each bonding at an interface, from that of the TiN electrode there, by the stack"], "stack": "monoclinic ZrO₂(010) between TiN(001) electrodes", "model": "The clean cell has 288 atoms and an area of 108 Å², with sides of 10.7 and 10.8 Å. It repeats the electrode and the oxide with no vacuum, so it's a shorted capacitor with two interfaces, whose outer planes of metal are 21.6 Å apart. The electrode is 5 atomic planes of rock-salt TiN(001). It's strained by +3.3% and −2.3% in the plane, to fit the oxide, which has r²SCAN's lattice. The oxide has its exact formula, with no further oxygen for the electrode. From interface 1 to 2, its planes of 8 cations have 12, 12, 16, 16, 16, 16, 13 and 11 O atoms before, between and after them. The electrode has drawn O outwards, so that the oxide's outer layers are rebuilt and have O vacancies of their own. The learned potential PET-MAD annealed its faces from 2200 K, with springs that kept the electrode whole and the layers from mixing. r²SCAN took the lowest of 3 such stacks, tried 14 local disturbances on it (none of the last round lowered it by over 0.06 eV), and relaxed its atoms and period. It is one model, and a real interface has many structures. This stack's scavenging energies on an inner site of N are for the electrode's middle plane. ", "method": "XPS binding energies by ΔSCF in VASP 6.6.1, with plane waves to 420 eV and PAW potentials, in the meta-GGA r²SCAN, the meta-GGA LAK and the GGA PBEsol, each self-consistent. A binding energy is the total energy with one core electron taken from one atom, less the ground state's, with the atoms held. The valence electrons relax about the hole. The hole is spherical and has no spin, and the other core electrons are frozen, so there are no multiplets, spin–orbit splittings, satellites or widths. The structures were relaxed beforehand in our DFT code's r²SCAN. The runs have the one k-point (¼, ¼, 0), 0.2 eV of Gaussian smearing and no spin. The electron goes to the Fermi level, so the cell stays neutral. The hole's periodic images are removed by this study's own model of a Gaussian charge between grounded plates, with the oxide's calculated optical permittivity. The metal's electrons screen the hole, partly on its own atom, whose gain is counted in the bands within about 1 eV of the Fermi level. Holes are made only in the metal and within about 5.5 Å of it, since in so small a cell a further one and its images can pull the oxide's conduction band down to the Fermi level. The PAW files are N, O, Ti_sv and Zr_sv. Where mixing didn't settle, a run went on by direct minimisation, and any error from FEXCP is that first try's.", "known_errors": "Against measurements, this study's HSE06 values (r²SCAN's at metals) were off on average by 0.32 eV (28.4%) in 55 shifts of atoms at interfaces or defects (with the right sign in 50 of the 51 of 0.3 eV or more), 0.33 eV (12.1%) in 16 shifts between layers (with the right sign in 16 of the 16 of 0.3 eV or more) and 0.42 eV (42% of a typical shift of 1 eV) in 38 lines counted from another element's or from a metal's Fermi level. Our marks are 25% with nine right signs in ten for each of the first two groups, and 0.5 eV for the third. By those, the first misses. Without GeO₂'s values, whose miss led us to change Ge's PAW file, the first group was 0.29 eV (26.6%) off, and the first misses. 49 more measured values have no calculated one. A measured peak's assignment to a bonding is itself often inferred, and some were measured on another shell, as Ga's and Ge's 3d. As a test of the frozen core, HSE06's shifts between gas molecules were set against all-electron ΔSCF in PySCF: N 1s was, on average over 5 shifts, 0.07 eV (2%) off. The oxide's binding energies include this model's interface dipole, and are probably too high: against 18 measurements, such stacks' barriers for electrons in our DFT code's HSE06 were 0.8 eV off on average (25%) with oxidised interfaces and 1.3 eV (42%) with stoichiometric ones, mostly too low. In r²SCAN, in two stacks on Ru, a 4 × 4 mesh of k-points lowered the metal's line by 0.12 to 0.13 eV, which can be most of a metal atom's shift, and six of the oxide's by up to 0.06 eV (6% of a shift of 1 eV). In four stacks, twice the area moved eight of the oxide's lines by −0.07 to +0.12 eV. It raised most those whose hole draws part of an electron into the oxide, as happens where the barrier is low. ", "notes": ["With spin, our DFT code's r²SCAN gives some of the clean stack's atoms moments of up to 0.4 μB, which these runs lack."], "conventions": "A shift is positive where the binding energy is higher, and counts from a layer's mean line in the clean stack: N 1s from that of the electrode. A mean line is that of the layer's regular inner atoms, with their mean initial state and the mean screening of up to three of them. In the oxide they are those 3 to 5.5 Å from the metal, which screens them more than it would a thick film, and so unevenly that this zero is uncertain by a few tenths of an eV. A shift's initial-state part is that of the core's Kohn–Sham level in the ground state, and its final-state part is the rest, which comes from how the hole is screened. Each binding energy is calculated as a difference from the same line in a gas, and put on an absolute scale by the measured N 1s at 405.56 eV in NH₃ (as given in Huang, J. Chem. Theory Comput., 20, 7990, 2024). A shift uses no measured value. Bader charges are our DFT code's, in r²SCAN, without the hole. Atoms keep their numbers in the clean stack. A depth counts from the plane that divides two layers, which an interface's own atoms can lie on either side of.", "mean_lines": [{"line": "N 1s", "layer": "electrode", "inner_atoms": 12, "of_which_a_hole_counts_in_the_mean": 1, "shift_eV": "the zero", "N 1s binding energy from the Fermi level, eV": {"r²SCAN": 397.03, "LAK": 396.97, "PBEsol": 397.26}, "standard_deviation_of_their_initial_state_shifts_in_PBEsol_eV": 0.03}], "atoms_with_a_hole": [{"atom": "N49", "place": "4.2 Å into the electrode from the electrode's outer plane at interface 1", "bonds_angstrom": {"Ti28": 2.089, "Ti76": 2.093, "Ti55": 2.12, "Ti67": 2.13, "Ti66": 2.145, "Ti56": 2.15}, "bader_charge": -1.83, "N 1s shift, eV": {"r²SCAN": -0.02, "LAK": -0.02, "PBEsol": -0.02}, "parts_of_PBEsol's_shift_eV": {"initial_state": -0.02, "final_state": 0.0}, "N 1s binding energy from the Fermi level, eV": {"r²SCAN": 397.01, "LAK": 396.95, "PBEsol": 397.24}}, {"atom": "N20", "place": "in the electrode's outer plane at interface 2", "bonds_angstrom": {"Ti18": 2.116, "Ti47": 2.18, "Ti19": 2.201, "Ti23": 2.206, "Ti22": 2.265, "Zr278": 2.273}, "bader_charge": -1.83, "N 1s shift, eV": {"r²SCAN": -0.03, "LAK": -0.04, "PBEsol": -0.03}, "parts_of_PBEsol's_shift_eV": {"initial_state": -0.04, "final_state": 0.01}, "N 1s binding energy from the Fermi level, eV": {"r²SCAN": 397.0, "LAK": 396.92, "PBEsol": 397.23}}, {"atom": "N12", "place": "in the electrode's outer plane at interface 2", "bonds_angstrom": {"Ti23": 2.059, "Ti17": 2.074, "Ti45": 2.086, "Ti16": 2.127, "Ti24": 2.145}, "bader_charge": -1.71, "N 1s shift, eV": {"r²SCAN": -0.43, "LAK": -0.45, "PBEsol": -0.42}, "parts_of_PBEsol's_shift_eV": {"initial_state": -0.34, "final_state": -0.08}, "N 1s binding energy from the Fermi level, eV": {"r²SCAN": 396.6, "LAK": 396.52, "PBEsol": 396.85}}], "agreement_of_the_functionals_on_those_shifts": {"margin": 0.1, "all methods": {"on_each_atom's_sign": {"agree": 1, "disagree": 0, "too_close_to_tell": 2}, "on_each_pair's_order": {"agree": 2, "disagree": 0, "too_close_to_tell": 1}}, "LAK against r²SCAN": {"on_each_atom's_sign": {"agree": 1, "disagree": 0, "too_close_to_tell": 2}, "on_each_pair's_order": {"agree": 2, "disagree": 0, "too_close_to_tell": 1}, "mean_difference": -0.01, "mean_absolute_difference_as_percent_of_the_mean_size": 6.3, "mean_absolute_difference_in_changes_between_atoms_as_percent_of_their_mean_size": 4.9}, "PBEsol against r²SCAN": {"on_each_atom's_sign": {"agree": 1, "disagree": 0, "too_close_to_tell": 2}, "on_each_pair's_order": {"agree": 2, "disagree": 0, "too_close_to_tell": 1}, "mean_difference": 0.00333, "mean_absolute_difference_as_percent_of_the_mean_size": 2.1, "mean_absolute_difference_in_changes_between_atoms_as_percent_of_their_mean_size": 2.4}}, "PBEsol's initial-state shifts of all the N atoms, with no hole": [{"layer": "electrode", "bonded_to": "five Ti", "atoms": 11, "mean_eV": -0.33, "range_eV": [-0.37, -0.21]}, {"layer": "electrode", "bonded_to": "six Ti", "atoms": 36, "mean_eV": 0.06, "range_eV": [-0.03, 0.18]}, {"layer": "electrode", "bonded_to": "five Ti and one Zr", "atoms": 13, "mean_eV": 0.02, "range_eV": [-0.18, 0.22]}], "median minutes for one hole on 32 CPUs, with each functional starting from the last one's orbitals": {"PBEsol": 14.4, "r²SCAN": 10.2, "LAK": 8.2}, "run_times": ["single points of the ground state in VASP, in PBEsol, then r²SCAN, then LAK (288 atoms): 5,636 s on 32 vCPUs (Intel Xeon).", "single points with a core hole in VASP, in PBEsol, then r²SCAN, then LAK, 3 runs (288 atoms): 1,423 to 2,168 s each on 32 vCPUs (AMD EPYC)."]}